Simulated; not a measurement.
{"formula": "GaN", "space_group": "P6_3mc", "property": "the thermal expansion, the Grüneisen parameter, and the volume and bulk modulus when warm", "method": {"name": "quasi-harmonic phonons, starting from the crystal as relaxed in r²SCAN", "program": "The DFT code; the learned potential PET-OMAD; the learned potential PET-MAD; the learned potential PET-OMat", "settings": {"functional": "PBEsol", "axes": false}, "run_in": "PBEsol", "by_quantity": ["bulk modulus: PBEsol, Reuss's bound at 300 K, on the crystal relaxed again in that", "Grüneisen parameter: PBEsol, quasi-harmonic to first order, at 300 K, on the crystal relaxed again in that", "heat capacity: PBEsol, quasi-harmonic to first order, at constant pressure, with the electrons' part, if any, at 300 K, on the crystal relaxed again in that", "linear thermal expansion: PBEsol, quasi-harmonic to first order, at 300 K, on the crystal relaxed again in that; a mean over directions", "mean linear thermal expansion: PBEsol, quasi-harmonic to first order, on the crystal relaxed again in that; a mean over directions"], "in_general": "Phonons at a few wavevectors are calculated with the crystal pulled and pushed, after relaxing it in the chosen functional. Grüneisen's relation gives the expansion, at the volume of 0 K. Further anharmonicity and magnetic disorder are left out. For 50 simple crystals at 300 K, PBEsol and r²SCAN were typically 5–10% off measurement, and one time in ten a quarter off (Adachi, 2009; Corruccini and Gniewek, 1961; others). The DFT code gives the forces and stresses. Our own scripts take the compliance and the phonons by finite differences, and sum over the modes. Learned potentials, on structures that they relaxed, usually guide the choice of wavevectors and swelling.", "caveats": ["Learned potentials only chose its wavevectors and screened its stability.", "This first-order formula was chosen here over the full quasi-harmonic one because it matched measured expansions better, and this crystal may have been among those compared."]}, "caution": "Some of these results are doubtful; see the notes after them.", "values": {"mean_linear_thermal_expansion_at_300_K_by_PBEsol_in_10⁻⁶/K": 4.1, "mean_linear_thermal_expansion_from_300_to_1000_K_by_PBEsol_in_10⁻⁶/K": 5.7, "mean_Grüneisen_parameter_at_300_K_by_PBEsol": 0.88, "thermal_pressure_coefficient_at_300_K_by_PBEsol_in_MPa/K": 2.27, "Reuss_bulk_modulus_at_300_K_by_PBEsol_in_GPa": "182.9 (and 188.9 at 0 K without vibrations)", "heat_capacity_at_constant_pressure_at_300_K_by_PBEsol_in_J/(K·mol_of_atoms)": 17.9, "volume_at_300_K_with_vibrations_by_PBEsol_in_Å³_per_atom": "11.47 (and 11.37 without them)", "mean_linear_thermal_expansion_at_300_K_in_the_full_quasi-harmonic_approximation_by_PBEsol_in_10⁻⁶/K": 4.2, "share_of_the_positive_part_of_the_expansion_at_300_K_that_modes_with_a_negative_Grüneisen_parameter_cancel_by_PBEsol_in_%": 0}, "structure": {"cell": {"a": 3.183, "c": 5.183}, "sites": [["Ga", "2b", "1/3", "2/3", 0], ["N", "2b", "1/3", "2/3", 0.3769]], "relaxed_in": "r²SCAN", "starting_structure": "a calculated one from the Materials Project"}, "notes_on_the_results": {"notes": ["Thermal expansion, quasi-harmonic to first order, in the DFT code with PBEsol, after relaxing the crystal again in that method, to 11.37 Å³ per atom. The phonons are frozen waves at 2 special wavevectors, in supercells of up to 16 atoms, with the crystal pulled and pushed by up to 0.8%. The wavevectors were chosen by the learned potentials PET-OMAD and PET-MAD, which give 4.3 and 4.2 × 10⁻⁶/K for the mean coefficient, on structures that the potentials relaxed and DFT didn't. In our tests such a set typically missed a denser one's mean coefficient by 1%, and one time in ten by 4%.", "At 300 K the mean linear coefficient is 4.1 × 10⁻⁶/K. The mean coefficient is 0.8 at 100 K, 2.6 at 200 K, 5.0 at 400 K, 5.5 at 500 K, 6.0 at 700 K, 6.3 at 1000 K and 6.4 at 1300 K, and averages 5.7 from 300 to 1000 K. The modes and the stiffness are kept as at 0 K, so a real crystal's coefficient usually rises further when hot.", "At 300 K the coefficient is the mean Grüneisen parameter, 0.88, times the heat capacity, 2.58 J/(K cm³), over three times the bulk modulus, 184.0 GPa by Reuss's bound, all at the volume that zero-point motion gives at 0 K. The first two multiply to the thermal pressure coefficient, by which the pressure rises at fixed volume: 2.27 MPa/K. The full quasi-harmonic approximation, which lets the crystal soften as it swells and here, as a simplification, takes each frequency as a straight line in the strain, gives 4.2 × 10⁻⁶/K, and in insulators tends to overshoot.", "The lower half of the modes, at 207 cm⁻¹ on average and with 93% of their kinetic energy on Ga, have a Grüneisen parameter of 0.57, and add 1.7 × 10⁻⁶/K to the mean coefficient. For the upper half (612 cm⁻¹, 93% on N) those are 1.43 and 2.4. In our test, a finer set of wavevectors typically moved such a parameter by under 0.1, but by up to 0.4, and a frequency by up to 6%. Modes with a negative Grüneisen parameter cancel under 1% of what the rest adds.", "Zero-point motion changes the static crystal's volume by +0.71%, and warming to 300 K by a further +0.16%, which makes 11.47 Å³ per atom. That takes the bulk modulus from the static crystal's 188.9 GPa to 182.9. The heat capacity at 300 K is 17.8 J/(K·mol of atoms) at constant volume, and 17.9 at constant pressure.", "The calculated modes' frequencies follow, in cm⁻¹ at the volume of 0 K, with each one's Grüneisen parameter under an even pressure in brackets. At q = (1/4, 0, 1/4), which stands for 50.0% of the zone: 119 (−0.06), 123 (0.11), 164 (0.09), 209 (0.74), 229 (1.09), 287 (1.16), 553 (1.53), 554 (1.53), 571 (1.52), 607 (1.43), 667 (1.29), 693 (1.20). At q = (1/4, 1/4, 1/4), which stands for 50.0% of the zone: 154 (0.05), 188 (0.56), 205 (0.50), 222 (0.67), 287 (1.08), 302 (1.12), 560 (1.58), 589 (1.47), 613 (1.42), 620 (1.42), 652 (1.33), 671 (1.28). Here q is in the reciprocal axes of the conventional cell.", "In DFT the crystal is stable at the wavevectors that were calculated, near the volume that zero-point motion gives it, and hasn't been tested elsewhere. It is stable throughout the zone in the learned potentials PET-OMAD, PET-MAD and PET-OMat, on structures that the potentials relaxed and DFT didn't. Left out are defects, melting and other changes of phase, and any anharmonicity beyond the modes' shift with strain."], "on_the_method": {"caveats": ["The wavevectors were chosen by the learned potentials PET-OMAD and PET-MAD, which give 4.3 and 4.2 × 10⁻⁶/K for the mean coefficient, on structures that the potentials relaxed and DFT didn't. In our tests such a set typically missed a denser one's mean coefficient by 1%, and one time in ten by 4%.", "For the upper half (612 cm⁻¹, 93% on N) those are 1.43 and 2.4. In our test, a finer set of wavevectors typically moved such a parameter by under 0.1, but by up to 0.4, and a frequency by up to 6%."]}}, "run_times": {"this_calculation": ["PBEsol single point, 40 runs: from 1 s (4 atoms, 245 k-points) to 35 s (16 atoms, 140 k-points) on 4 vCPUs (Intel Xeon), summing to 13 min.", "PBEsol relaxation (4 atoms, 245 k-points, 4 steps): 3 s on 4 vCPUs (Intel Xeon).", "The learned potential PET-OMAD, relaxation, and quasi-harmonic phonons in supercells (4-atom unit cell): 40 s on 4 vCPUs (AMD EPYC).", "The learned potential PET-MAD, relaxation, and quasi-harmonic phonons in supercells (4-atom unit cell): 47 s on 4 vCPUs (AMD EPYC).", "The learned potential PET-OMat, relaxation, and quasi-harmonic phonons in supercells (4-atom unit cell): 39 s on 4 vCPUs (AMD EPYC).", "Together these used 62 vCPU-minutes."]}}